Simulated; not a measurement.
{"formula": "LiSrAlF6", "space_group": "P2_1/c", "property": "band gap under pressure", "method": {"name": "r²SCAN, from cells of slightly less and more volume with the shape and atoms relaxed, at 0 K", "program": "dft", "known_error": "In our tests of r²SCAN on nine mostly stiff crystals without moments, the gap's dE/d ln V was on average 1.0 eV from the measured one and its dE/dP 7 meV per GPa, though a soft crystal's error per GPa can be many times that."}, "notes": ["The remaining notes are on the crystal's structure and ground state.", "The gap of a halide in r²SCAN is typically 25 to 35% too narrow, by our tests."], "caution": "Some of these results are doubtful; see the notes after them.", "structure": {"cell": {"a": 5.032, "b": 10.172, "c": 8.38, "beta": 90.72}, "sites": [["Li", "4e", 0.2418, 0.0743, 0.1646], ["Sr", "4e", 0.1752, 0.6802, 0.0254], ["Al", "4e", 0.2668, 0.0986, 0.761], ["F", "4e", 0.0338, 0.5155, 0.8177], ["F", "4e", 0.0967, 0.2426, 0.2292], ["F", "4e", 0.1332, 0.1061, 0.9564], ["F", "4e", 0.3626, 0.1115, 0.5545], ["F", "4e", 0.3979, 0.5664, 0.2824], ["F", "4e", 0.4251, 0.6645, 0.6765]], "relaxed_in": "r²SCAN", "starting_structure": "a calculated one from the Materials Project"}, "values": {"gap_slope_with_pressure_meV_per_GPa": null, "gap_slope_with_log_volume_eV": null, "least_direct_gap_slope_with_log_volume_eV": null, "hydrostatic_bulk_modulus_GPa": null}, "ground_state": {"method": "r²SCAN", "program": "dft", "energy_above_hull_meV_per_atom": 10, "band_gap_eV": 8.36, "magnetic_order": "none"}, "notes_on_the_results": {"notes": ["Under pressure the structure rearranges, with atoms moving by up to 0.13 Å, so the numbers that follow may be far off, and don't count as results. With 2% less and more volume (steps of 0.02 in ln V), and the shape and atoms relaxed, the pressure changes by +0.64 and −0.91 GPa, which is a bulk modulus of 38.9 GPa. Each 1% of volume changes a by −0.17%, b by 0.76% and c by 0.41%, and the angles too. The r²SCAN gap changes by +92 meV when squeezed and by −92 meV when stretched, so dE/d ln V is −4.61 eV and dE/dP is 118.6 meV per GPa. The least direct gap changes by +90 meV when squeezed and by −91 meV when stretched, so its dE/d ln V is −4.52 eV and its dE/dP is 116.2 meV per GPa.", "The remaining notes are on the crystal's structure and ground state.", "The crystal lies 10 meV per atom above another structure of this formula, one from the Materials Project in space group P-31c."]}, "run_times": {"this_property": ["r²SCAN relaxation in a fixed cell, 9 runs (36 atoms, 96 k-points): from 25 s (4 steps) to 76 s (5 steps) on 16 vCPUs, summing to 7.2 min.", "r²SCAN single point with band energies, 3 runs (36 atoms, 24 k-points, bands at 69 k-points): 17 to 30 s each on 16 vCPUs (Intel Xeon), summing to 65 s.", "Together these used 2.2 vCPU-hours."]}}